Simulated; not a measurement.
{"formula": "BaCoNpO5", "space_group": "C2/c", "property": "magnetic ground state among collinear orders", "method": {"name": "r²SCAN+U (U = 2.3 eV on Co)", "program": "dft", "known_error": "On oxides and halides with a U in our tests, it told rightly whether a magnet has a net moment or is an antiferromagnet in 158 of 184, missed measured ordered moments by 0.3 μB on average, and gave an order to 10 of 11 that really have none."}, "notes": ["The moments are spins alone, and a site's is that within a sphere whose radius is about 0.4 of its atom's shortest bond.", "A label such as O1 counts that element's sites, in the structure's order.", "The values with spin–orbit coupling rest on a further run, with no atom moved and the spins started along c. All the others leave it out. A small change in an actinide's spin doesn't show that the coupling matters little.", "A partly filled 5f shell has several states in r²SCAN, and a calculation can end in one that is up to 0.1 eV per atom above the lowest, with another gap and another ranking of the magnetic orders.", "The moments on neptunium are the spins alone, without the orbital moment, which opposes the spin and is usually as large or larger. The real moments on neptunium, and their order, may be quite different, or they may vanish.", "r²SCAN puts the filled 5f levels of neptunium too high and the empty ones too low, so the real gap may be much wider than r²SCAN's, as it was by 1.5 to 2 eV in our tests of three dioxides.", "With spin–orbit coupling a gap in r²SCAN+U is usually too narrow, so it needn't be nearer the real one than the gap without."], "caution": "Some of these results are doubtful; see the notes after them.", "structure": {"cell": {"a": 7.203, "b": 9.806, "c": 7.977, "beta": 113.38}, "sites": [["Ba", "4e", 0, 0.333, 0.25], ["Co", "4e", 0, 0.689, 0.25], ["Np", "4a", 0, 0, 0], ["O", "4e", 0, 0.0667, 0.25], ["O", "8f", 0.0899, 0.1948, 0.5954], ["O", "8f", 0.2058, 0.4402, 0.9095]], "relaxed_in": "r²SCAN+U (U = 2.3 eV on Co)", "starting_structure": "a calculated one from the Alexandria database"}, "values": {"magnetic_order": "ferromagnetic", "kind_of_order_is_decided_in_this_method": true, "net_moment_μB_per_formula_unit": 4.0, "magnetisation_T": 0.36, "site_moments_μB": {"Co": 2.47, "Np": 1.07, "O1": -0.05}, "with_spin_orbit": {"sizes_of_spin_moments_μB": {"Co": 2.47, "Np": 0.99}, "net_spin_moment_μB_per_formula_unit": 3.94}, "without_it_on_the_same_k_points": {"sizes_of_spin_moments_μB": {"Co": 2.47, "Np": 1.07}, "net_spin_moment_μB_per_formula_unit": 4.0}, "list_of_orders": [{"order": "parallel spins", "energy_meV_per_magnetic_atom": 0}, {"order": "spins opposed in half of the Co–Np pairs at 3.64 Å, none at 3.83 Å and all of the Np–Np pairs at 3.99 Å", "energy_meV_per_magnetic_atom": 1.3}, {"order": "spins opposed in all of the Co–Np pairs at 3.64 Å, none at 3.83 Å and none of the Np–Np pairs at 3.99 Å", "energy_meV_per_magnetic_atom": 6.1}, {"order": "Co opposed to Np (spins opposed in all of the Co–Np pairs at 3.64 Å, all at 3.83 Å and none of the Np–Np pairs at 3.99 Å)", "energy_meV_per_magnetic_atom": 28}]}, "ground_state": {"method": "r²SCAN+U", "program": "dft", "energy_above_hull_meV_per_atom": 56}, "notes_on_the_results": {"notes": ["By their coarse meshes of k-points, the list's energies can be several meV off.", "The pairs that O bridges at over 140° are Co–O–Np at 3.83 Å (145°); and Np–O–Np at 3.99 Å (144°).", "This is the lowest state found from 13 collinear starts. The list's distances and energies, per Co or Np atom, are from rougher runs with fewer k-points, on the structure relaxed from parallel spins. With the full k-points, and relaxed only where that promised a gain, the best other state lies 1.3 meV per Co or Np atom higher. The list leaves out further states, from +6.6 up.", "The electrons with a U may settle in several states, and this is the lowest that a search found in this cell."]}}